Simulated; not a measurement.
{"formula": "Ca2Pt2InGa3", "space_group": "Cm", "property": "Bader charges", "method": {"name": "r²SCAN, with Bader's analysis of the density", "program": "our DFT code", "known_error": "In our tests on over 100 crystals, our DFT code's and VASP's mean charges of an element differed by 0.01 e in the median, and by about 0.3 e at most, in perchlorates, where our DFT code's match a calculation with all the electrons."}, "notes": ["A Bader charge is not an oxidation state: in a salt it's usually smaller, and in an alloy it also counts how the atoms share the space.", "Our own script averages the atoms' charges, and gives any maximum of the density on a bond between two like atoms of a non-metal or metalloid to those atoms.", "Electrons between the atoms, as in an electride, count as an atom's unless the density has a maximum there.", "The values leave out spin–orbit coupling."], "structure": {"cell": {"a": 10.321, "b": 4.299, "c": 7.201, "beta": 90.57}, "sites": [["Ca", "2a", 0, 0, 0], ["Ca", "2a", 0.1426, 0, 0.5259], ["Pt", "2a", 0.2785, 0, 0.0103], ["Pt", "2a", 0.8552, 0, 0.5345], ["In", "2a", 0.4355, 0, 0.3187], ["Ga", "2a", 0.4222, 0, 0.7164], ["Ga", "2a", 0.7132, 0, 0.8292], ["Ga", "2a", 0.7244, 0, 0.2157]], "relaxed_in": "r²SCAN", "starting_structure": "a calculated one from the Open Quantum Materials Database"}, "values": {"mean_charges_e": {"Ca": 1.39, "Pt": -1.58, "In": 0.11, "Ga": 0.08}, "mean_basin_volumes_Å3": {"Ca": 13.6, "Pt": 26.4, "In": 23.4, "Ga": 18.8}}, "ground_state": {"method": "r²SCAN", "program": "our DFT code", "energy_above_hull_meV_per_atom": 11, "magnetic_order": "none"}, "run_times": {"this_property": ["Our DFT code, r²SCAN single point with Bader charges (8 atoms, 576 k-points): 24 s on 16 vCPUs (AMD EPYC)."]}}